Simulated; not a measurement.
{"formula": "AcMnCuH6", "space_group": "P-6m2", "property": "magnetic ground state among collinear orders", "method": {"name": "r²SCAN", "program": "dft", "known_error": "On metals of V to Ni other than oxides and halides in our tests, it told rightly whether a magnet has a net moment or is an antiferromagnet in 82 of 96, made strong magnets' net moments 14% too large on average, and gave moments to 13 of 22 that have no magnetic order."}, "notes": ["The moments are spins alone, and a site's is that within a sphere whose radius is about 0.4 of its atom's shortest bond.", "The values with spin–orbit coupling rest on a further run, with no atom moved and the spins started along c. All the others leave it out.", "Plain r²SCAN's moments in the antiferromagnetic metals that we tested were about right where the measured ones are large, but 1 to 2 μB too high where those are about 2 μB or less. Plain r²SCAN also gives moments, small or large, to many metals that have no magnetic order."], "caution": "Some of these results are doubtful; see the notes after them.", "structure": {"cell": {"a": 4.595, "c": 4.759}, "sites": [["Ac", "1a", 0, 0, 0], ["Mn", "1d", "1/3", "2/3", 0.5], ["Cu", "1f", "2/3", "1/3", 0.5], ["H", "6n", 0.4961, 0.5039, 0.263]], "relaxed_in": "r²SCAN", "starting_structure": "a calculated one from the Alexandria database"}, "values": {"magnetic_order": "antiferromagnetic", "kind_of_order_is_decided_in_this_method": true, "net_moment_μB_per_formula_unit": 0.0, "site_moments_μB": {"Mn": [2.48, -2.48], "Cu": [0.04, -0.04]}, "with_spin_orbit": {"sizes_of_spin_moments_μB": {"Mn": 2.48}}, "without_it_on_the_same_k_points": {"sizes_of_spin_moments_μB": {"Mn": 2.48}}, "list_of_orders": [{"order": "the ground state's order (spins opposed in none of the Mn–Mn pairs at 4.58 Å and all at 4.79 Å)", "energy_meV_per_magnetic_atom": -100}, {"order": "parallel spins", "energy_meV_per_magnetic_atom": 0}, {"order": "spins opposed in 2/3 of the Mn–Mn pairs at 4.58 Å and all at 4.79 Å", "energy_meV_per_magnetic_atom": 204}, {"order": "spins opposed in 2/3 of the Mn–Mn pairs at 4.58 Å and none at 4.79 Å", "energy_meV_per_magnetic_atom": 272}]}, "ground_state": {"method": "r²SCAN", "program": "dft", "energy_above_hull_meV_per_atom": 10}, "notes_on_the_results": {"notes": ["By their coarse meshes of k-points, the list's energies can be several meV off.", "Spins are parallel out to 4.59 Å, and opposed in all of the Mn–Mn pairs at 4.76 Å and in all at 6.62 Å. The spins form alternating (001) layers, 4.8 Å apart.", "This is the lowest state found from nine collinear starts. The list's distances and energies, per Mn, are from rougher runs with fewer k-points, on the structure relaxed from parallel spins. With the two compared states relaxed and with the full k-points, this state lies 101 meV per Mn below parallel spins. The list leaves out the state without moments, which lies at +1066."]}}